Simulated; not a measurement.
{"formula": "UNi2SiC", "space_group": "Cmcm", "property": "plasma frequency and Fermi velocity", "method": {"name": "r²SCAN", "program": "The DFT code and BoltzTraP2 26.3.1", "known_error": "In our tests on 28 metals, its plasma frequencies missed the measured ones by 13% in the median and were mostly too high, most of all in the magnets Fe and FeSn, at 1.7 and 2.6 times the measured."}, "notes": ["BoltzTraP2 interpolated the bands from 1665 irreducible k-points. The sums over the Fermi surface are at 300 K, without spin–orbit coupling. The plasma frequency is Drude's, unscreened. All electrons are taken to have one mean free path λ, which isn't calculated. Correlations that make electrons heavier are left out.", "In reality an actinide's 5f bands are much changed by spin–orbit coupling and by correlation, which are left out, so these figures are only a rough guide wherever those bands reach the Fermi level.", "These are the figures of the magnetic order that is given, and can change much with that order.", "The remaining notes are on the crystal's structure and ground state.", "A partly filled 5f shell has several states in r²SCAN, and a calculation can end in one that is up to 0.1 eV per atom above the lowest, with another gap and another ranking of the magnetic orders. In our tests, r²SCAN's volumes for metals with moments on uranium ran from 4% too small to 7% too large. In our tests against measurement, r²SCAN bound uranium's carbides too weakly, by 0.05 to 0.3 eV per atom, and most where they have least carbon.", "DFT can miss strong correlation in the 5f bands of uranium, so the real states at the Fermi level may be quite different.", "r²SCAN can give a metal moments that are too large, or that the real one lacks, and can choose the wrong order."], "caution": "The crystal's structure or ground state is in some doubt; see the notes after the results.", "values": {"plasma_frequency_eV": 1.95, "rms_fermi_velocity_1e5_m_per_s": 1.59, "resistivity_times_mean_free_path_1e-16_ohm_m2": 23.5, "lowest_plasma_frequency_eV": 1.54, "highest_plasma_frequency_eV": 2.21, "resistivity_times_mean_free_path_along_best_axis_1e-16_ohm_m2": 20.0, "resistivity_times_mean_free_path_along_worst_axis_1e-16_ohm_m2": 33.6}, "structure": {"cell": {"a": 3.548, "b": 11.004, "c": 6.709}, "sites": [["U", "4c", 0, 0.467, 0.25], ["Ni", "8f", 0, 0.1721, 0.0564], ["Si", "4c", 0, 0.7351, 0.25], ["C", "4a", 0, 0, 0]], "relaxed_in": "r²SCAN", "starting_structure": "a guess, made by putting other elements into another crystal's structure, and relaxing or resizing it with learned potentials"}, "ground_state": {"method": "r²SCAN", "program": "dft", "energy_above_hull_meV_per_atom": 3, "magnetic_order": "antiferromagnetic"}, "notes_on_the_results": {"notes": ["The plasma frequency is 2.21 eV along a, 2.04 along c and 1.54 along b, with a root mean square of 1.95. On their own k-mesh, these sums have 0.75 states per eV and atom at the Fermi level.", "The resistivity times λ is 20.0 × 10⁻¹⁶ Ω m² along a, 20.8 along c and 33.6 along b, with a harmonic mean of 23.5.", "The remaining notes are on the crystal's structure and ground state.", "The ground state's moments on uranium are the spins alone, without the orbital moments that spin–orbit coupling brings. The real moments on uranium, and their order, may be quite different, and in many such metals they vanish."]}, "run_times": {"this_property": ["r²SCAN single point with band energies, 12 runs (20 atoms, 336 k-points, spin-polarised): from 33 s (bands at 91 k-points) to 77 s (bands at 333 k-points) on 16 vCPUs (AMD EPYC), summing to 13 min.", "BoltzTraP2, band interpolation and Boltzmann transport, 4 runs (20 atoms, 24 bands): from 4 s (91 irreducible k-points) to 18 s (1,665 irreducible k-points) on 4 vCPUs (AMD EPYC), summing to 34 s.", "Together these used 3.4 vCPU-hours."]}}